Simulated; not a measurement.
{"fragment": "CH3C(O)CHC(CH2)O", "formula": "C5H6O2", "covered_by": "I*, 4 in the cell, or 2.5 a nm²", "face": "Rh(111)", "about": "Part of a network of reactions for the thermal atomic layer deposition of Rh on itself. The slab was cut from the crystal at rev-vdW-DF2's lattice (a = 3.811 Å), and is 6.6 Å thick, with its lowest 50% of atoms held. In rev-vdW-DF2's tests of this slab with Cl, CO and an adatom, a finer k-mesh than the energies' moved an energy of adsorption by up to 0.01 eV (0.6%), a wider cell (where the site was the same) by 0.04 eV (2.1%), and more held layers by 0.06 eV (3.0%), where the percentages are of those energies' mean size. The clean slab has no moment in rev-vdW-DF2, but r²SCAN+rVV10 has a magnetic state that is 3 meV an atom lower, which isn't used.", "method": "Plane-wave PAW DFT in our DFT code. rev-vdW-DF2 made the structures and vibrations, from starts that learned potentials proposed, and r²SCAN+rVV10, optB88-vdW and RPBE are single points on those structures. optB88-vdW is close kin to rev-vdW-DF2, so their agreement shows little. RPBE has no dispersion, so it binds large fragments too weakly, to the slab and to each other. A star marks what is adsorbed. Energies are electronic, with no zero-point energy unless they say so. PET-MAD ran with D3 dispersion. The slab is Rh100, with its lowest 50 atoms held, in a cell of 1.57 nm² by 25 Å, with a dipole correction. Its k-mesh is 2×2 shifted for structures and 3×3 for energies, which are extrapolated from a Gaussian smearing of 0.2 eV. Each energy had a search for lower electronic states. rev-vdW-DF2's also tested for a magnet, and the other methods have spin only where it found one. In a bond or a structure the slab's atoms are marked (s) and the layer's (l), and z is from the slab's highest atom under the layer alone. Atoms count as bonded within 1.22 times the sum of their covalent radii plus 0.1 Å, and hollows of different stacking aren't told apart. Wavenumbers are with the slab held still, so by the reduced mass the stretch of a bond to one of its atoms is too low, by up to about half where that atom is much the lighter. The layer is held still too, so the stretch of a heavy atom's bond to one of its light atoms can be several times too low. The layer's copies are spectators, and whatever the equation names is added to them. Every structure has that same count, which stay whole on the slab but are arranged anew, and its energy is taken against the layer alone, as its own search arranged it, which needn't be the lowest way. What is added can squeeze the spectators into the rest of a small cell, which can cost more than on a wide face at this coverage. Only a metal atom that is added, bare or in a complex, may bond to spectators, and not if one of its ligands is their like. Any other bond to one counts as another species, and so as another step. Whether such a layer would form, or last at a process's temperature, isn't tested here.", "the_layer_alone_in_rev-vdW-DF2": {"copies_by_their_bonds": {"I to 3 Rh": 4}}, "known_errors": ["Against 9 binding energies of H, O and small molecules on Ru, Rh and Ir, derived from measurements, the mean absolute error was 0.33 eV (29% of the mean size) in rev-vdW-DF2, 0.49 (43%) in r²SCAN+rVV10, 0.33 (29%) in optB88-vdW and 0.29 (25%) in RPBE. In rev-vdW-DF2, all of them were too strong. RPBE's error is mostly that of NH₃ and two alkanes, which it binds too weakly or not at all. In rev-vdW-DF2, 7 differences between them of over 0.2 eV (0.61 on average) were 25% off, and 100% had the right sign. So rev-vdW-DF2 missed our pass mark (0.2 eV and 25%, with differences under 50% off and 85% right in sign). Trends between faces are barely tested. No measured case had a halogen, a precursor or a large ligand, or was on Mo or a compound.", "That check is of clean faces. Among spectators only two values were checked, water's binding among O on Ru and CO's barrier to burning among O on Rh (with 0.44 of a layer, against the measured 0.5), and the mean absolute error was 0.18 eV (20% of the mean size) in rev-vdW-DF2, 0.33 (37%) in r²SCAN+rVV10, 0.18 (21%) in optB88-vdW and 0.27 (30%) in RPBE. These are too few for a pass.", "A lower arrangement may exist. A fragment that is no step's reactant has seldom had such a start.", "Of 161 random states and tops on covered faces, a search twice as long from another seed found one lower by over 0.1 eV for 29 (18%), by 1.12 eV at most, and only a higher one for 25. It found one for 1 of the 2 that had none.", "In 14 random cases with no spin in the narrower cells, VASP's r²SCAN+rVV10 gave the saddles' heights over their two ends within 0.008 eV of this program's on average (1.0% of their mean size), and 0.04 eV at worst."], "search": "The learned potential PET-MAD relaxed 73 starts, and then 32 changes to the lowest. Some were set aside, as it bonded to a spectator (3 starts); it broke up (2 starts). Another learned potential relaxed the lowest again. DFT relaxed 4 of the proposed structures.", "reaction": "5 CH4(g) + 2 H2O(g) → CH3C(O)CHC(CH2)O* + 9 H2(g)", "its_energy_eV": {"covered": {"rev-vdW-DF2": 4.39, "r²SCAN+rVV10": 4.68, "optB88-vdW": 4.21, "RPBE": 7.08, "range": "2.87 eV, 56% of their mean size (0.47 eV without RPBE)", "signs": "agree"}, "clean": {"rev-vdW-DF2": 4.35, "r²SCAN+rVV10": 4.65, "optB88-vdW": 4.22, "RPBE": 6.87}}, "rise_from_the_clean_face_eV": {"rev-vdW-DF2": 0.04, "r²SCAN+rVV10": 0.04, "optB88-vdW": -0.01, "RPBE": 0.22, "range": "0.23 eV, of values near zero (0.05 eV without RPBE)", "signs": "too near zero to tell"}, "in_rev-vdW-DF2": {"bonded": "C to 1 Rh (×3); O to 1 Rh (×2)", "bonded_on_the_clean_face": "C to 1 Rh (×3); O to 1 Rh (×2)", "bonds_to_the_slab_Å": {"C1–Rh(s)": [2.13], "C4–Rh(s)": [2.49], "O5–Rh(s)": [2.06], "C6–Rh(s)": [2.16], "O13–Rh(s)": [2.13]}, "own_bonds_Å": {"C1–C4": 1.44, "C4–O5": 1.32, "C4–C6": 1.48, "C6–C8": 1.45, "C8–C9": 1.51, "C8–O13": 1.28}, "bader_charge_e": -0.69, "bader_charges_e": {"C1": -0.11, "C4": 0.65, "O5": -1.03, "C6": -0.11, "C8": 0.77, "C9": 0.0, "O13": -1.09}, "work_function_eV": {"the_layer_alone": 4.67, "with_it": 4.47}, "wavenumbers_cm-1": "72 86 93 113 140 225 242 301 326 382 389 410 490 531 591 619 742 823 875 913 927 974 977 989 1148 1236 1283 1333 1356 1390 1406 1415 1428 2922 2989 3003 3032 3041 3102", "to_the_nearest_spectators_Å": ["H7–I(l) 3.30", "O13–I(l) 3.48", "H11–I(l) 3.65"], "structure_Å": "C1 0.00 0.00 2.18; H2 0.17 1.04 2.49; H3 -0.90 -0.47 2.59; C4 1.20 -0.80 2.10; O5 2.37 -0.21 2.07; C6 1.21 -2.27 2.18; H7 2.16 -2.65 2.59; C8 0.05 -3.09 2.45; C9 0.23 -4.36 3.24; H10 -0.46 -5.14 2.89; H11 1.27 -4.73 3.21; H12 -0.02 -4.14 4.30; O13 -1.14 -2.76 2.14; Rh(s) -0.06 -0.14 0.05; Rh(s) 2.66 -0.17 0.02; Rh(s) 1.30 -2.56 0.04; Rh(s) -1.38 -2.53 0.03; I(l) 5.36 -3.31 2.16; I(l) -4.12 -0.96 2.14; I(l) 2.66 -7.95 2.16"}, "notes": ["Some of the clean face's values are from a cell of another width."], "run_times": ["a search for a fragment's layers with the learned potential PET-MAD (120 atoms): 3,803 s on 16 vCPUs (Intel Xeon).", "anneals by molecular dynamics, and relaxations with a learned potential, and not DFT (104 atoms): 115 s on one shared H100.", "relaxations with a learned potential, and not DFT, 2 runs (104 to 117 atoms): 1 to 2 s each on one shared H100.", "rev-vdW-DF2 relaxation of a slab in our DFT code, 8 runs (104 to 117 atoms): 93 to 448 s each on 16 vCPUs (AMD EPYC, Intel Xeon).", "rev-vdW-DF2 single point on a slab in our DFT code, with a search for lower electronic states, 4 runs (104 to 117 atoms): 63 to 2,181 s each on 16 vCPUs (AMD EPYC, Intel Xeon).", "a search for a fragment's poses with the learned potential PET-MAD (113 atoms): 1,092 s on 16 vCPUs (Intel Xeon).", "a search for a fragment's poses among spectators with the learned potential PET-MAD (117 atoms): 534 s on 16 vCPUs (AMD EPYC).", "r²SCAN+rVV10 single point on a slab in our DFT code, with a search for lower electronic states, 2 runs (104 to 117 atoms): 342 to 721 s each on 16 vCPUs (AMD EPYC, Intel Xeon).", "optB88-vdW single point on a slab in our DFT code, with a search for lower electronic states, 2 runs (104 to 117 atoms): 103 to 126 s each on 16 vCPUs (AMD EPYC).", "RPBE single point on a slab in our DFT code, with a search for lower electronic states, 2 runs (104 to 117 atoms): 90 to 119 s each on 16 vCPUs (AMD EPYC, Intel Xeon).", "rev-vdW-DF2 force constants of an adsorbate by finite differences in our DFT code, 3 runs (117 atoms): 1,170 to 3,589 s each on 16 vCPUs (Intel Xeon)."]}